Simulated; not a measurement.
{"formula": "NaTbSi2O6", "space_group": "P-1", "property": "Bader charges", "method": {"name": "r²SCAN, with Bader's analysis of the density", "program": "our DFT code", "known_error": "In our tests on ten compounds of lanthanides with 4f in the core, our DFT code's charge on the lanthanide was 0.03 to 0.08 e higher than VASP's, and no other element's differed by more."}, "notes": ["Sites are numbered by element in the order of the structure's list, and are given only where an element's atoms differ by 0.05 e or more.", "A Bader charge is not an oxidation state: in a salt it's usually smaller, and in an alloy it also counts how the atoms share the space.", "Our own script averages the atoms' charges, and gives any maximum of the density on a bond between two like atoms of a non-metal or metalloid to those atoms.", "The remaining notes are on the crystal's structure and ground state.", "Tb is calculated as trivalent, with its 4f electrons held in the core, so their moment and levels are left out. Its PAW file is pslibrary's, regenerated with an added f projector that was set by agreement with VASP.", "Tb's filled 4f level can really lie above the anions' bands, and narrow the gap greatly.", "The gap in r²SCAN is usually too narrow, unless a real 4f level lies inside it."], "values": {"mean_charges_e": {"Na": 0.89, "Tb": 2.29, "Si": 3.33, "O": -1.64}, "charges_of_unlike_sites_e": {"O1": -1.61, "O2": -1.59, "O3": -1.71, "O4": -1.72, "O5": -1.71, "O6": -1.6, "O7": -1.62, "O8": -1.6, "O9": -1.61}, "mean_basin_volumes_Å3": {"Na": 8.9, "Tb": 14.4, "Si": 2.8, "O": 17.7}}, "structure": {"cell": {"a": 5.488, "b": 9.358, "c": 9.696, "alpha": 117.31, "beta": 97.05, "gamma": 100.05}, "sites": [["Na", "1a", 0, 0, 0], ["Na", "2i", 0.1677, 0.6036, 0.9372], ["Tb", "1g", 0, 0.5, 0.5], ["Tb", "2i", 0.3204, 0.7773, 0.3652], ["Si", "2i", 0.1062, 0.1177, 0.3657], ["Si", "2i", 0.227, 0.24, 0.8755], ["Si", "2i", 0.3946, 0.3614, 0.2507], ["O", "2i", 0.0188, 0.3233, 0.8347], ["O", "2i", 0.0329, 0.7565, 0.5158], ["O", "2i", 0.1053, 0.0365, 0.7883], ["O", "2i", 0.2456, 0.2887, 0.0643], ["O", "2i", 0.2609, 0.2115, 0.2829], ["O", "2i", 0.2988, 0.0504, 0.4465], ["O", "2i", 0.3063, 0.6134, 0.7272], ["O", "2i", 0.3037, 0.5258, 0.3601], ["O", "2i", 0.4978, 0.284, 0.8412]], "relaxed_in": "r²SCAN", "starting_structure": "a calculated one from the Materials Project"}, "ground_state": {"method": "r²SCAN", "program": "our DFT code", "energy_above_hull_meV_per_atom": 1, "magnetic_order_without_4f_moments": "none"}, "notes_on_the_results": {"notes": ["The basins leave out 4% of the cell, where the density is under 0.001 electrons per bohr³."]}, "run_times": {"this_property": ["Our DFT code, r²SCAN single point with Bader charges (30 atoms, 96 k-points): 35 s on 16 vCPUs (AMD EPYC)."]}}